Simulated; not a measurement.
{"formula": "CuFeS2", "space_group": "I-42d", "property": "the optical frequencies, with the atoms that move in each", "method": {"name": "lattice dynamics at Γ, starting from the crystal as relaxed in PBE+D3", "program": "our DFT code", "run_in": "PBE+D3", "as_run": ["Our DFT code calculated the vibrations at Γ by perturbation theory in PBE+D3, for the relaxed crystal, in its magnetic order."], "in_general": "The harmonic frequencies at the zone centre of the primitive cell are calculated in the ground state's own method and magnetic order, for a metal or an insulator. They leave out the longitudinal shift, anharmonicity and the rest of the zone, so they can't show that a crystal is stable. Against 15 or more crystals' measurements, r²SCAN's and HSE06's highest frequency was typically 2 or 3% off, more if soft. Our DFT code gives the force constants, or VASP the forces on displaced atoms, from which our own scripts take them. The scripts impose the crystal's symmetry and the acoustic sum rule, and find the modes.", "caveats": ["The ground state's runs didn't search the filling of the open d or f shell, so a state of lower energy, perhaps with a gap, may have been missed."]}, "notes": ["Our DFT code calculated the vibrations at Γ by perturbation theory in PBE+D3, for the relaxed crystal, in its magnetic order."], "caution": "Some of these results are doubtful; see the notes after them.", "structure": {"cell": {"a": 5.183, "c": 10.201}, "sites": [["Cu", "4a", 0, 0, 0], ["Fe", "4b", 0, 0, 0.5], ["S", "8d", 0.2597, 0.25, 0.125]], "relaxed_in": "PBE+D3", "starting_structure": "a measured one from the Crystallography Open Database"}, "values": {"lowest_optical_vibration_at_Γ_in_cm⁻¹": 73, "highest_vibration_at_Γ_without_the_longitudinal_shift_in_cm⁻¹": 385}, "notes_on_the_results": {"notes": ["Optical vibrations at Γ in cm⁻¹, each with the element that has the largest share of its kinetic energy: 73 (×2, 70% Cu), 76 (51% Cu), 79 (42% Cu), 92 (×2, 53% Fe), 193 (×2, 52% Cu), 198 (47% Cu), 279 (73% S), 285 (×2, 74% S), 297 (100% S), 299 (100% S), 329 (×2, 62% S), 336 (100% S), 347 (69% S), 373 (×2, 66% S), 385 (70% S).", "Each element's frequency in cm⁻¹, if one of its atoms moved in every primitive cell, all in step, with the other atoms held, as a root mean square over sites and directions: Cu 153, Fe 228 and S 288. The root mean square of all the frequencies at Γ, with the three acoustic ones as zero, is 246 cm⁻¹."], "on_the_method": {"caveats": ["D3's coefficients change steeply with this crystal's size, which may have given it a false cell, energy, modulus or magnetic order."]}}, "run_times": {"this_calculation": ["Our DFT code, PBE+D3 DFPT Γ-point phonons with their ground state (8 atoms, 800 k-points, spin-polarised): 20 min on 16 vCPUs (AMD EPYC)."]}}